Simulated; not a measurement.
{"formula": "Na2TiSi4O11·2H2O", "space_group": "P42_12", "property": "lattice thermal conductivity", "of": {"temperature_K": 600}, "method": {"name": "the phonons' Boltzmann equation with three-phonon, four-phonon and isotope scattering, and wave-like tunnelling between branches, on forces from r²SCAN", "program": "The DFT code, phono3py 4.13 and FourPhonon 1.3, with our own scripts for the force constants", "known_error": "In our tests near 300 K, some in PBEsol, crystals that were too anharmonic for this method or had imaginary modes came out at 0.3 to 4 times the measured value."}, "notes": ["An element's sites are numbered in the order in which the structure lists them.", "Wavevectors q are in the reciprocal axes of the conventional cell.", "The remaining notes are on the crystal's structure and ground state.", "A real form can lie above another if it is made at high pressure or temperature. DFT can also misrank two forms, as r²SCAN puts rutile above anatase, and hcp Co above bcc.", "In a wide-gap oxide of Ti, V, Nb, Ta, Mo or W, the gap in r²SCAN is typically 0 to 15% below the measured edge of absorption, by our tests."], "caution": "Some of these results are doubtful; see the notes after them.", "structure": {"cell": {"a": 7.354, "c": 10.679}, "sites": [["Na", "4d", 0, 0, 0.1672], ["Ti", "2c", 0, 0.5, 0.218], ["H", "8g", 0.1284, 0.2791, 0.0128], ["Si", "8g", 0.1792, 0.7424, 0.6458], ["O", "2c", 0, 0.5, 0.0572], ["O", "4e", 0.1493, 0.1493, 0], ["O", "4f", 0.2868, 0.2868, 0.5], ["O", "8g", 0.0383, 0.2481, 0.675], ["O", "8g", 0.1131, 0.7311, 0.2619]], "relaxed_in": "r²SCAN", "starting_structure": "a measured one from the Crystallography Open Database"}, "values": {"conductivity_W_per_m_K": null}, "ground_state": {"method": "r²SCAN", "program": "dft", "energy_above_hull_meV_per_atom": 11, "magnetic_order": "none"}, "notes_on_the_results": {"notes": ["The conductivity isn't settled, since at 600 K the calculated widths of its phonons are on average 34.7% of their frequencies, counting none as over 100%, and we trust this perturbation theory only up to 8%. Without four-phonon scattering, whose calculated rates are unsure once they are so high, the mean width would be 13.7%. The fitted force constants give no imaginary phonon.", "The solution itself came to 1.95 W/(m K), as a mean over directions. That and the figures below may be far off, and count as no values. In our tests, crystals that were too anharmonic mostly came out at 0.4 to 0.9 times their measured conductivities, but CuI at 4 times. The force constants were fitted to the forces in 36 randomly displaced supercells, with Born charges found by perturbation theory with r²SCAN.", "By direction, the solution came to 2.29 W/(m K) in the plane of a and b, and 1.26 along c.", "The heat capacity is 2.79 MJ/(m³ K). In displacements as large as classical thermal motion's, the cubic forces are 21% of the harmonic ones. The strongest bonds set that figure, which says little of a loosely held atom. Over all the modes, most of which carry little heat, the phonons' widths are on average 34.7% of their frequencies, and would be 13.7% without four-phonon scattering. Four-phonon collisions make 45% of the scattering of those that carry the heat.", "Half of the heat is carried by phonons below 168 cm⁻¹, and nine tenths below 784, in a spectrum that reaches 3594 and whose widest gap runs from 1622 to 3471. Half is carried by free paths of over 0.28 nm, in modes that hold 4.1% of the heat capacity. Half is carried by phonons that are faster than 2.0 km/s, and half by those that live longer than 0.14 ps. These medians follow whichever modes still carry the heat, so more scattering can raise them.", "By frequency, in steps of 200 cm⁻¹ from zero, the shares of the heat are 54, 17, 15, 4, 1 and 5%, with 4% above 1200. By branch, counted from the lowest at each wavevector, the first 6 carry 4, 1, 1, 19, 2 and 1%, and the other 138 together 73%.", "These are the 8 modes with the largest shares of the heat on this mesh of 75 wavevectors, each with its number of equivalent wavevectors, its frequency, speed and lifetime, and their joint share: branch 4 at q = (1/5, 0, 0), ×4, 43 cm⁻¹, 4.3 km/s, 1.5 ps, 14.7%; branch 4 at q = (1/5, 0, 1/3), ×8, 50 cm⁻¹, 2.4 km/s, 0.41 ps, 2.4%; branch 1 at q = (0, 0, 1/3), ×2, 28 cm⁻¹, 1.9 km/s, 1.5 ps, 1.9%; branch 8 at q = (1/5, 0, 0), ×4, 72 cm⁻¹, 4.3 km/s, 0.14 ps, 1.5%; branch 80 at q = (1/5, 1/5, 1/3), ×8, 471 cm⁻¹, 3.6 km/s, 0.18 ps, 1.5%; branch 7 at q = (2/5, 0, 1/3), ×8, 80 cm⁻¹, 4.0 km/s, 0.10 ps, 1.2%; branch 7 at q = (2/5, 1/5, 0), ×8, 85 cm⁻¹, 3.5 km/s, 0.13 ps, 1.2%; branch 132 at q = (1/5, 1/5, 1/3), ×8, 1248 cm⁻¹, 4.2 km/s, 0.19 ps, 1.1%. The modes nearest Γ also stand for the longer waves that the mesh misses, so their shares, and those of the lowest frequencies, depend on the mesh. The four-phonon rates are sampled at random, so the lifetime and share of a mode that is scattered mostly that way can be far off.", "It would be 8% higher without four-phonon scattering, the same with one isotope of each element, and the same by relaxation times. Tunnelling between modes gives 94% of it, or 1.8 W/(m K), which is left out of the shares of the heat above. In grains of 100 nm, whose walls scatter every phonon, it is 1.95 W/(m K), or 100% as much. That includes 1.8 W/(m K) of tunnelling, which was calculated again with the walls' scattering added to the modes' widths. Of the heat in those grains, tunnelling aside, half is carried below 173 cm⁻¹ and nine tenths below 787, and the lowest three branches carry 6%. With tunnelling, the conductivity within such a grain is 2.29 W/(m K) along a, 2.29 along b and 1.26 along c. Tunnelling isn't calculated again for the mean values without four-phonon scattering and with one isotope of each element, but is held at 1.8 W/(m K).", "By the fitted force constants, the lowest optical mode at Γ is 45 cm⁻¹, with 80% of its kinetic energy on O (41% on O5 and 32% on O3) and 14% on Si; and the lowest mode of the waves that double the cell, at X, is 34 cm⁻¹, with 74% of its kinetic energy on O (25% on O3 and 23% on O5) and 14% on Si. Under 40 cm⁻¹ the fit can be off by tens of cm⁻¹, and can hide a weak instability. A mode can be low because its atoms are heavy, so these shares needn't show which atom is held most loosely.", "At 600 K its phonons are strongly damped. Heat then also shifts their frequencies, which is left out, and can change the value by a third or more. The widths and the four-phonon share may be too high, and the conductivity too low, since the crystal has stiff bonds, with phonons up to 3594 cm⁻¹, and where such bonds swing, as in a molecular ion, this method can overstate four-phonon scattering. Hydrogen's zero-point motion is large, and its effect on the force constants is left out. In our test, r²SCAN gave LiH 1.5 times its measured conductivity, and NaH 3 times a pressed pellet's.", "A separate calculation of its harmonic spectrum, by frozen waves, found no imaginary mode at its own wavevectors.", "The remaining notes are on the crystal's structure and ground state.", "The crystal lies 11 meV per atom above another structure of this formula, a measured one (COD 9001637) in space group P2_1/c."]}, "run_times": {"this_property": ["Drawing of randomly displaced supercells: 4 s on 4 vCPUs (AMD EPYC).", "r²SCAN single point, 40 runs: from 9 s (144 atoms, 2 k-points) to 56 s (240 atoms, 6 k-points) on 16 vCPUs, summing to 14 min.", "r²SCAN DFPT permittivity and Born charges with their ground state (48 atoms, 3×3×3 k-mesh, further k-points of its own for the field's response): 23 s on 16 vCPUs (AMD EPYC).", "phono3py and FourPhonon, phonon Boltzmann transport with three-phonon scattering and randomly sampled four-phonon processes, after a fit of force constants to given forces (48 atoms, 75 three-phonon q-points): 7.8 min on 16 vCPUs (AMD EPYC).", "Together these used 5.9 vCPU-hours."]}}